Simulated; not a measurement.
{"material": "YPt₂ on AlGaN₂(10-10)", "family": "contacts to nitride semiconductors", "design": {"semiconductor": "AlGaN2", "face": "(10-10)", "contact": "YPt2"}, "name": "YPt₂ on AlGaN₂(10-10)", "semiconductor": "AlGaN2", "semiconductor_face": "(10-10)", "contact": "YPt2", "contact_structure": "relaxed from COD 2310882", "contact_space_group": "Fd-3m", "spin": "none, so any magnetic order is left out", "terminating_element": null, "segregated_element": null, "method": "Periodic cells of alternating semiconductor and contact, each with two interfaces and its own orientation of the contact, which takes the strain. The learned potential PET-MAD chose each cell's endings and arrangement. Our DFT code then relaxed all but the semiconductor's middle in r²SCAN (PAW, 480 eV). A barrier joins r²SCAN's Fermi level to the bulk's HSE06 band edges through the electrostatic potential in that middle, with spin–orbit coupling in the valence edge. It is the named face's, and the interface energy is the mean of that face's and the opposite one's. The interface energy is against the bulk semiconductor and the strained contact, whose strain energy is the learned potential's, at the chemical potentials given, which are in the middle of any range that is left free, and against the pure element for any added atoms. That with no reservoir has each cell at the potentials that favour it least, of those that the two crystals allow with the difference between the two mixed elements held as given. A relaxation has settled once its forces are under 0.12 eV/Å and the next step promises under 0.03 eV, or once they are under 0.35 eV/Å and two steps have gained under 0.03 eV.", "check_against_measurements": {"summary": "This method failed its comparison with measurements on such contacts. Against published electron barriers of 13 contacts on GaN and AlN, it was 1.16 eV off (root mean square), though studies of n-type and p-type layers differ by more than that among themselves. Within one study, the difference between two contacts was 1.00 eV off, which is worse than the 0.42 eV of predicting none. AlGaN₂, BN, most compounds and interface energies are unchecked. That comparison came before the search was made to favour stoichiometric faces, and a rerun of most of its cases was still worse than predicting none. The calculated gaps of GaN and AlN are 3.15 and 5.61 eV, against a measured 3.43 (Liu et al., MRS Proceedings) and 6.02 (Physical Review B 82, 075208, 2010). So these values are this method's, and aren't known to be a real contact's.", "properties": {}}, "notes": ["with one cell, the barrier is that of the arrangement found, and another search could give a different one", "this face is nonpolar, but the ordered crystal's two sides differ, so the barrier is one side's, and is rough, as the potential's slope in the semiconductor's middle is followed in a straight line to the face", "every interface is clean and at 0 K; the search lets the outer 3 to 4 Å of each crystal mix, which for a reactive metal can take up most or all of the contact, as that may be only 11 Å thick", "the search is short and can miss the lowest arrangement, and the barriers have no image lowering or band bending", "the k-mesh is shifted to leave out the zone's centre, so states at a band's very edge aren't sampled; a negative barrier means that the Fermi level lies in the band, and its size is rough", "VASP supplied the band edges' small steps from the k-mesh to the true extrema, and the spin–orbit shift", "the two mixed elements' chemical potentials differ as the energies of formation of AlN and GaN do, or as nearly as the contact allows", "in choosing the cells, any more or less N than a stoichiometric face has was priced at whichever end of the semiconductor's range of chemical potentials favours it least", "AlGaN₂ is an ordered crystal, which stands for the alloy with equal parts"], "electron_barrier_eV": 2.47, "hole_barrier_eV": 1.71, "hse06_band_gap_eV": 4.18, "interface_energy_J_per_m2": 1.02, "interface_energy_with_no_reservoir_J_per_m2": 1.02, "values_are": "means over the cells", "cells_without_a_result": 0, "barrier_standard_error_eV": 0.27, "barrier_standard_error_is": "from the 0.27 eV by which such a contact's cells usually scatter", "chemical_potentials_against_the_elements_eV": {"Al": -2.6, "Ga": -0.65, "N": -0.65, "Y": -1.78, "Pt": -0.89}, "cells": [{"contact_face": "(111)", "contact_strains_percent": [0.8, -5.7], "area_angstrom2": 48.1, "formula": "Al27Ga30N57Pt28Y14", "electron_barrier_eV": 2.47, "hole_barrier_eV": 1.71, "interface_energy_J_per_m2": 1.02, "rough_electron_barrier_at_the_opposite_face_eV": 1.67, "k_mesh": [6, 4, 1], "largest_force_eV_per_angstrom": 0.073, "relaxation_settled": true, "thickest_mixed_layer_angstrom": 0.0, "contact_atoms": 42, "contact_atoms_over_3.6_angstrom_from_the_semiconductors": 30, "structure_from_the_learned_potential": {"lattice_angstrom": [[0.0, 5.098, 0.0], [-9.436, 0.0, 0.0], [-2.799, 0.135, 42.523]], "species": ["Pt", "Pt", "Pt", "Pt", "Pt", "Pt", "Pt", "Pt", "Pt", "Y", "Y", "Y", "Ga", "N", "N", "N", "Ga", "Ga", "N", "Al", "Al", "Al", "N", "N", "Ga", "N", "N", "Ga", "N", "Ga", "Al", "Al", "N", "N", "Al", "N", "N", "N", "N", "Ga", "Ga", "Ga", "Al", "N", "Al", "N", "Al", "N", "Ga", "N", "Ga", "N", "Ga", "N", "Al", "N", "Al", "N", "Al", "N", "Ga", "N", "Ga", "N", "Ga", "N", "Al", "N", "Al", "N", "Al", "N", "Ga", "N", "Ga", "N", "Ga", "N", "Al", "N", "Al", "N", "Al", "N", "Ga", "N", "Ga", "N", "Ga", "N", "Al", "N", "Al", "N", "Al", "N", "Ga", "N", "Ga", "N", "Ga", "N", "Al", "N", "Al", "Al", "N", "N", "N", "N", "Ga", "N", "Ga", "Ga", "Al", "N", "N", "Al", "Al", "N", "N", "N", "Ga", "Ga", "N", "Ga", "Y", "Pt", "Pt", "Y", "Pt", "Y", "Pt", "Pt", "Pt", "Pt", "Pt", "Pt", "Y", "Y", "Pt", "Pt", "Y", "Y", "Pt", "Pt", "Pt", "Pt", "Pt", "Pt", "Y", "Y", "Pt", "Pt", "Y", "Y"], "cartesian_positions_angstrom": [[-4.598, 2.747, -17.746], [-6.906, 1.399, -17.422], [-2.222, 4.127, -17.742], [-2.166, 1.543, -17.494], [-6.978, 3.953, -17.66], [-9.305, 0.196, -17.308], [-0.424, 2.921, -15.604], [-3.175, 2.998, -15.382], [-5.916, 2.94, -15.404], [-4.718, 0.35, -14.634], [-7.849, 0.007, -14.693], [-1.58, 0.292, -14.641], [-9.374, 2.506, -13.243], [-9.395, 0.6, -13.154], [-6.307, 0.594, -13.111], [-3.16, 0.658, -13.072], [-3.172, 2.556, -13.076], [-6.334, 2.498, -13.11], [-9.428, 3.204, -11.446], [-9.426, 5.113, -11.39], [-3.148, 5.134, -11.33], [-6.293, 5.109, -11.353], [-3.151, 3.239, -11.334], [-6.298, 3.209, -11.356], [-1.551, 2.53, -10.452], [-1.556, 0.577, -10.44], [-7.871, 0.569, -10.436], [-7.879, 2.52, -10.442], [-4.727, 0.579, -10.417], [-4.729, 2.528, -10.412], [-1.565, 5.105, -8.621], [-7.867, 5.102, -8.619], [-1.566, 3.208, -8.651], [-7.871, 3.205, -8.646], [-4.721, 5.104, -8.605], [-4.721, 3.21, -8.624], [0.0, 0.58, -7.715], [-3.141, 0.581, -7.719], [-6.297, 0.58, -7.714], [-3.14, 2.544, -7.718], [-0.001, 2.542, -7.714], [-6.298, 2.543, -7.713], [-6.292, 0.009, -5.893], [-6.293, 3.212, -5.907], [-3.143, 0.01, -5.896], [-3.144, 3.212, -5.91], [-9.436, 0.009, -5.894], [-9.437, 3.211, -5.909], [-7.864, 2.55, -4.994], [-7.864, 0.584, -4.994], [-4.718, 2.55, -4.994], [-4.718, 0.584, -4.994], [-1.573, 2.55, -4.994], [-1.573, 0.584, -4.994], [-4.718, 0.012, -3.178], [-4.718, 3.217, -3.178], [-1.573, 0.012, -3.178], [-1.573, 3.217, -3.178], [-7.864, 0.012, -3.178], [-7.864, 3.217, -3.178], [-6.291, 2.55, -2.27], [-6.291, 0.584, -2.27], [-3.145, 2.55, -2.27], [-3.145, 0.584, -2.27], [-9.436, 2.55, -2.27], [-9.436, 0.584, -2.27], [-3.145, 0.012, -0.454], [-3.145, 3.217, -0.454], [-9.436, 0.012, -0.454], [-9.436, 3.217, -0.454], [-6.291, 0.012, -0.454], [-6.291, 3.217, -0.454], [-4.718, 2.55, 0.454], [-4.718, 0.584, 0.454], [-1.573, 2.55, 0.454], [-1.573, 0.584, 0.454], [-7.864, 2.55, 0.454], [-7.864, 0.584, 0.454], [-1.573, 0.012, 2.27], [-1.573, 3.217, 2.27], [-7.864, 0.012, 2.27], [-7.864, 3.217, 2.27], [-4.718, 0.012, 2.27], [-4.718, 3.217, 2.27], [-3.145, 2.55, 3.178], [-3.145, 0.584, 3.178], [-9.436, 2.55, 3.178], [-9.436, 0.584, 3.178], [-6.291, 2.55, 3.178], [-6.291, 0.584, 3.178], [-9.436, 0.012, 4.994], [-9.436, 3.217, 4.994], [-6.291, 0.012, 4.994], [-6.291, 3.217, 4.994], [-3.145, 0.012, 4.994], [-3.145, 3.217, 4.994], [-1.573, 2.549, 5.886], [-1.577, 0.59, 5.888], [-7.859, 2.555, 5.912], [-7.862, 0.589, 5.904], [-4.722, 2.553, 5.907], [-4.716, 0.588, 5.901], [-1.58, 5.114, 7.696], [-1.576, 3.222, 7.69], [-4.714, 5.113, 7.714], [-7.859, 5.118, 7.72], [-4.728, 3.217, 7.733], [-7.85, 3.218, 7.744], [-0.017, 0.598, 8.583], [-6.275, 0.588, 8.621], [-0.013, 2.554, 8.604], [-3.144, 0.594, 8.622], [-3.135, 2.552, 8.599], [-6.286, 2.551, 8.678], [-0.026, 5.136, 10.396], [-0.045, 3.25, 10.405], [-3.106, 3.245, 10.396], [-6.282, 5.125, 10.437], [-3.12, 5.124, 10.446], [-6.277, 3.226, 10.559], [-7.876, 0.637, 11.18], [-4.71, 0.618, 11.309], [-7.948, 2.596, 11.383], [-4.609, 2.575, 11.384], [-1.558, 0.608, 11.362], [-1.57, 2.585, 11.415], [-7.843, 0.316, 13.342], [-4.905, 0.347, 13.434], [-3.163, 2.92, 13.545], [-1.87, 0.342, 13.585], [-9.031, 2.903, 13.707], [-5.93, 2.888, 14.334], [-1.43, 2.902, 15.724], [-6.154, 0.348, 15.964], [-8.509, 1.621, 16.074], [-3.79, 1.576, 15.984], [-3.854, 4.138, 16.041], [-8.502, 4.148, 16.117], [-1.388, 0.335, 17.266], [-6.127, 2.89, 17.673], [-7.606, 0.366, 18.296], [-2.743, 2.846, 18.159], [-9.245, 2.893, 18.821], [-4.368, 0.364, 18.766], [-6.565, 1.393, 20.56], [-2.072, 4.407, 20.278], [-9.085, 0.417, 20.588], [-4.392, 2.969, 20.32], [-6.916, 3.945, 20.414], [-1.97, 1.856, 20.634], [-9.109, 2.921, 22.17], [-4.264, 0.344, 22.115], [-5.787, 2.868, 22.637], [-1.289, 0.356, 22.763], [-7.411, 0.355, 23.521], [-2.67, 2.865, 23.76]]}, "structure_relaxed_in_r2scan": {"lattice_angstrom": [[0.0, 5.098, 0.0], [-9.436, 0.0, 0.0], [-2.765, 0.125, 42.551]], "species": ["Pt", "Pt", "Pt", "Pt", "Pt", "Pt", "Pt", "Pt", "Pt", "Y", "Y", "Y", "Ga", "N", "N", "N", "Ga", "Ga", "N", "Al", "Al", "Al", "N", "N", "Ga", "N", "N", "Ga", "N", "Ga", "Al", "Al", "N", "N", "Al", "N", "N", "N", "N", "Ga", "Ga", "Ga", "Al", "N", "Al", "N", "Al", "N", "Ga", "N", "Ga", "N", "Ga", "N", "Al", "N", "Al", "N", "Al", "N", "Ga", "N", "Ga", "N", "Ga", "N", "Al", "N", "Al", "N", "Al", "N", "Ga", "N", "Ga", "N", "Ga", "N", "Al", "N", "Al", "N", "Al", "N", "Ga", "N", "Ga", "N", "Ga", "N", "Al", "N", "Al", "N", "Al", "N", "Ga", "N", "Ga", "N", "Ga", "N", "Al", "N", "Al", "Al", "N", "N", "N", "N", "Ga", "N", "Ga", "Ga", "Al", "N", "N", "Al", "Al", "N", "N", "N", "Ga", "Ga", "N", "Ga", "Y", "Pt", "Pt", "Y", "Pt", "Y", "Pt", "Pt", "Pt", "Pt", "Pt", "Pt", "Y", "Y", "Pt", "Pt", "Y", "Y", "Pt", "Pt", "Pt", "Pt", "Pt", "Pt", "Y", "Y", "Pt", "Pt", "Y", "Y"], "cartesian_positions_angstrom": [[-4.594, 2.73, -17.73], [-6.88, 1.376, -17.422], [-2.251, 4.142, -17.753], [-2.179, 1.549, -17.495], [-6.97, 3.922, -17.679], [-9.299, 0.193, -17.26], [-0.47, 2.917, -15.629], [-3.174, 3.02, -15.384], [-5.908, 2.949, -15.409], [-4.706, 0.354, -14.59], [-7.85, 0.026, -14.688], [-1.568, 0.308, -14.631], [-9.289, 2.529, -13.281], [-9.387, 0.613, -13.143], [-6.293, 0.61, -13.1], [-3.149, 0.666, -13.051], [-3.157, 2.564, -13.083], [-6.432, 2.525, -13.128], [-9.431, 3.21, -11.446], [-9.426, 5.117, -11.385], [-3.146, 5.135, -11.317], [-6.291, 5.115, -11.346], [-3.15, 3.241, -11.331], [-6.297, 3.217, -11.349], [-1.546, 2.535, -10.464], [-1.554, 0.584, -10.429], [-7.869, 0.581, -10.428], [-7.882, 2.534, -10.446], [-4.724, 0.586, -10.407], [-4.732, 2.533, -10.425], [-1.564, 5.106, -8.621], [-7.867, 5.106, -8.62], [-1.564, 3.209, -8.652], [-7.871, 3.209, -8.64], [-4.721, 5.105, -8.605], [-4.72, 3.211, -8.625], [0.001, 0.583, -7.71], [-3.14, 0.581, -7.715], [-6.296, 0.582, -7.71], [-3.139, 2.544, -7.724], [-0.002, 2.543, -7.716], [-6.297, 2.543, -7.717], [-6.292, 0.008, -5.894], [-6.292, 3.211, -5.908], [-3.144, 0.009, -5.897], [-3.144, 3.211, -5.913], [-9.436, 0.009, -5.895], [-9.437, 3.211, -5.908], [-7.864, 2.55, -4.994], [-7.864, 0.584, -4.994], [-4.718, 2.55, -4.994], [-4.718, 0.584, -4.994], [-1.573, 2.55, -4.994], [-1.573, 0.584, -4.994], [-4.718, 0.012, -3.178], [-4.718, 3.217, -3.178], [-1.573, 0.012, -3.178], [-1.573, 3.217, -3.178], [-7.864, 0.012, -3.178], [-7.864, 3.217, -3.178], [-6.291, 2.55, -2.27], [-6.291, 0.584, -2.27], [-3.145, 2.55, -2.27], [-3.145, 0.584, -2.27], [-9.436, 2.55, -2.27], [-9.436, 0.584, -2.27], [-3.145, 0.012, -0.454], [-3.145, 3.217, -0.454], [-9.436, 0.012, -0.454], [-9.436, 3.217, -0.454], [-6.291, 0.012, -0.454], [-6.291, 3.217, -0.454], [-4.718, 2.55, 0.454], [-4.718, 0.584, 0.454], [-1.573, 2.55, 0.454], [-1.573, 0.584, 0.454], [-7.864, 2.55, 0.454], [-7.864, 0.584, 0.454], [-1.573, 0.012, 2.27], [-1.573, 3.217, 2.27], [-7.864, 0.012, 2.27], [-7.864, 3.217, 2.27], [-4.718, 0.012, 2.27], [-4.718, 3.217, 2.27], [-3.145, 2.55, 3.178], [-3.145, 0.584, 3.178], [-9.436, 2.55, 3.178], [-9.436, 0.584, 3.178], [-6.291, 2.55, 3.178], [-6.291, 0.584, 3.178], [-9.436, 0.012, 4.994], [-9.436, 3.217, 4.994], [-6.291, 0.012, 4.994], [-6.291, 3.217, 4.994], [-3.145, 0.012, 4.994], [-3.145, 3.217, 4.994], [-1.572, 2.549, 5.888], [-1.575, 0.592, 5.883], [-7.859, 2.555, 5.916], [-7.862, 0.59, 5.899], [-4.722, 2.553, 5.91], [-4.717, 0.59, 5.895], [-1.578, 5.117, 7.693], [-1.572, 3.227, 7.687], [-4.716, 5.116, 7.712], [-7.862, 5.121, 7.719], [-4.729, 3.221, 7.73], [-7.849, 3.222, 7.744], [-0.017, 0.605, 8.583], [-6.279, 0.596, 8.612], [-0.013, 2.559, 8.611], [-3.143, 0.603, 8.604], [-3.133, 2.558, 8.597], [-6.284, 2.557, 8.685], [-0.027, 5.148, 10.4], [-0.039, 3.259, 10.406], [-3.1, 3.256, 10.384], [-6.285, 5.136, 10.43], [-3.122, 5.134, 10.424], [-6.268, 3.239, 10.554], [-7.876, 0.654, 11.19], [-4.707, 0.641, 11.272], [-7.941, 2.621, 11.405], [-4.601, 2.592, 11.401], [-1.57, 0.632, 11.345], [-1.57, 2.618, 11.434], [-7.845, 0.315, 13.344], [-4.958, 0.383, 13.368], [-3.154, 2.93, 13.572], [-1.901, 0.351, 13.547], [-9.094, 2.923, 13.703], [-5.932, 2.908, 14.331], [-1.425, 2.888, 15.73], [-6.154, 0.333, 15.968], [-8.557, 1.522, 15.998], [-3.816, 1.586, 15.951], [-3.837, 4.14, 16.106], [-8.45, 4.047, 16.179], [-1.407, 0.296, 17.26], [-6.126, 2.879, 17.684], [-7.615, 0.415, 18.308], [-2.724, 2.754, 18.169], [-9.261, 2.866, 18.832], [-4.392, 0.359, 18.763], [-6.55, 1.357, 20.615], [-2.07, 4.426, 20.208], [-9.095, 0.408, 20.635], [-4.396, 2.964, 20.301], [-6.939, 3.908, 20.384], [-1.968, 1.871, 20.7], [-9.073, 2.913, 22.182], [-4.236, 0.319, 22.135], [-5.751, 2.864, 22.655], [-1.327, 0.322, 22.811], [-7.382, 0.344, 23.543], [-2.651, 2.843, 23.834]]}}], "run_times": ["structure search with the learned potential PET-MAD (156 atoms): 570 s on 16 vCPUs (AMD EPYC).", "r²SCAN relaxation in our DFT code (156 atoms): 274 s on 16 vCPUs (Intel Xeon).", "r²SCAN single point in our DFT code (156 atoms): 1,493 s on 16 vCPUs (Intel Xeon)."]}